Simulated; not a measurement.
{"property": "XPS core-level shifts at a defect", "host": "bixbyite In₂O₃", "formula": "In2O3", "space_group": "Ia-3", "defect": "Ag on a site of In", "symbol": "Ag_In(0)", "charge": 0, "series": ["Core-level shifts of the host's atoms around a guest on a site of In in bixbyite In₂O₃"], "method": "Every value is calculated by DFT, and not measured, in the plane-wave PAW program VASP 6.6.1. The cell has 160 sites, on a lattice from r²SCAN in our DFT code, with one mean-value k-point, a cutoff of 410 eV and the PAW files Ag, In_d and O. The start is the lowest state of this charge in an earlier search of many sites, shapes and spins, in r²SCAN and HSE06. Its relaxation is in the meta-GGA r²SCAN, as a closed shell. That state's bonds, charges and core levels are used to choose at most three atoms, within 5.5 Å of the defect. On that structure, r²SCAN, the screened hybrid HSE06 and the GGA PBEsol give each one's binding energy as the difference of two total energies (ΔSCF), without and with a whole core hole. Its electron leaves the cell, the valence electrons relax, and the atoms and the other core electrons are held. The hole has no spin, and there is no spin–orbit coupling. Such an energy holds a constant of the PAW file, so only its shift is given, from a reference in the same supercell. Our own code aligns each cell with the perfect one by its far atoms' core levels, and takes out the potential of a charged defect's images, as Kumagai and Oba's point charges (Phys. Rev. B 89, 195205) in the crystal's calculated static permittivity. Bader charges are from critic2, with the smooth valence density summed in the whole density's basins, so they can differ from all-electron ones. The warm-ups start from neutral atoms' density, which in a charged cell draws a harmless warning from VASP's mixer (BRMIX).", "definitions": "A positive shift is to a higher binding energy. It's that between two peaks of one sample, with one Fermi level, in the limit of few defects. A defect that moves the Fermi level also moves all the peaks together, which isn't counted. A charged defect's own potential is counted, with no screening by free carriers or by a nearby defect of the other sign. The initial-state part is from the Kohn–Sham core level in the ground state, and the screening part is the rest, which is negative where the electrons screen the hole better than at the reference. The final state is the one that an SCF with a closed shell reached, and there are no satellites, widths or intensities. Few atoms lie beside a dilute defect, so a shift doesn't show that its peak could be seen. A small v is a vacancy.", "lab_check": "This method missed its lab check, whose mark was a mean miss of 25%. On 36 shifts of a host's atom with one or two known bonds changed, r²SCAN's mean miss was 0.63 eV, or 56% of the measured shifts' mean size (59% in HSE06 and 52% in PBEsol). Of the 34 that were measured at 0.3 eV or more, it gave 33 the right sign and 1 almost no shift, but it gave the smaller shift of Si–H in silicon the wrong sign. All are lines of O, C, Si, Ge or As, so no metal's line was checked, and none was measured at a lone defect in a bulk crystal. They are of the same bond at a surface, at an interface or in a film, where its strain, screening and charge differ. Our shift was too large in 13 of the 14 where our defect was charged (mostly O–H), and too small in 15 of the 22 where it was neutral. On 6 shifts between two forms of a guest, mostly in heavily doped or implanted samples, r²SCAN's mean miss was 2.55 eV (89%), with every sign right. Most of that miss is from two shifts in SiO₂ between forms of opposite charge, which it made about 2.5 times too large.", "known_error": "In our tests in r²SCAN, a cell about twice as large moved 35 shifts at 16 charged defects by a mean 0.02 eV (1.5% of their mean size) and at most 0.08, and 12 shifts at 6 neutral ones by a mean 0.04 eV (6%) and at most 0.15, at a deep defect in silicon. A cutoff of 600 eV with harder PAW files for the light elements moved 20 shifts by a mean 0.01 eV (0.7%). Like atoms' core levels in the perfect cells differ by up to 0.04 eV, and mostly by under 0.01, so a shift of under 0.1 eV means little. Searching 47 defects again, with three times the random moves, found a state that was over 0.1 eV lower at 5 of their 154 stable charges (3%), all in oxides.", "notes": ["Ag's own line isn't given, as this defect is the reference for Ag's other forms in this crystal."], "lines": [{"line": "O 1s", "atom": "O3", "which": "the O whose bonds the defect changes most, or one of several such, which is on or near a site of its own, 2.0 Å from the nearest part of the defect", "neighbours_in_r²SCAN": "1 Ag at 2.00 Å and 3 In at 2.22 to 2.25 Å", "Bader_charge_in_r²SCAN_e": -1.1, "against": "the line of O in the perfect crystal", "shift_eV": {"r²SCAN": 0.22, "HSE06": 0.3, "PBEsol": 0.23}, "agreement_between_methods": "The three methods agree on the sign. They span 0.08 eV, or 32% of their mean size.", "parts_in_r²SCAN_eV": {"initial_state": 0.76, "screening": -0.54}, "alignment_and_images_included_in_r²SCAN_eV": -0.04, "reference_sites_in_r²SCAN": [{"neighbours": "4 In at 2.13 to 2.23 Å", "Bader_charge_e": -1.29}]}, {"line": "O 1s", "atom": "O7", "which": "of the O at and around the defect, the one with the largest negative initial-state shift, which is on or near a site of its own, 2.5 Å from the nearest part of the defect", "neighbours_in_r²SCAN": "3 In at 2.06 to 2.13 Å and 1 Ag at 2.53 Å", "Bader_charge_in_r²SCAN_e": -1.26, "against": "the line of O in the perfect crystal", "shift_eV": {"r²SCAN": -0.62, "HSE06": -0.62, "PBEsol": -0.58}, "agreement_between_methods": "The three methods agree on the sign. They span 0.04 eV, or 7% of their mean size.", "parts_in_r²SCAN_eV": {"initial_state": -0.68, "screening": 0.06}, "alignment_and_images_included_in_r²SCAN_eV": -0.04, "reference_sites_in_r²SCAN": [{"neighbours": "4 In at 2.13 to 2.23 Å", "Bader_charge_e": -1.29}]}, {"line": "In 3d", "atom": "In18", "which": "of the In at and around the defect, the one with the largest initial-state shift, which is on or near a site of its own, 3.9 Å from the nearest part of the defect", "neighbours_in_r²SCAN": "6 O at 2.06 to 2.25 Å", "Bader_charge_in_r²SCAN_e": 1.93, "against": "the line of In on the same kind of site in the perfect crystal", "shift_eV": {"r²SCAN": -0.2, "HSE06": -0.19, "PBEsol": -0.18}, "shift_from_the_mean_line_of_all_its_sites_eV": {"r²SCAN": -0.18, "HSE06": -0.18, "PBEsol": -0.17}, "agreement_between_methods": "The three methods agree on the sign. They span 0.02 eV, or 11% of their mean size.", "parts_in_r²SCAN_eV": {"initial_state": -0.19, "screening": -0.01}, "alignment_and_images_included_in_r²SCAN_eV": -0.04, "reference_sites_in_r²SCAN": [{"share": 0.25, "neighbours": "6 O at 2.18 Å", "Bader_charge_e": 1.94, "shift_from_the_mean_eV": -0.04}, {"is_this_atom's": true, "share": 0.75, "neighbours": "6 O at 2.13 to 2.23 Å", "Bader_charge_e": 1.93, "shift_from_the_mean_eV": 0.01}]}], "structure_in_r²SCAN": {"shape": "One Ag lies on a 6-fold site of In, with 6 O at 2.00 to 2.53 Å. The site of In that holds Ag is of kind 2 of 2, which has 6 O at 2.13 to 2.23 Å in the perfect crystal.", "largest_force_eV_per_Å": 0.03, "triplet_above_the_closed_shell_at_this_structure_and_k_point_eV": 1.0, "nearest_and_most_shifted_atoms": {"columns": "atom, x, y and z (Å from the defect's middle), Bader charge (e), and initial-state shift (eV; In 3d and O 1s) from its own site in the perfect crystal, or for one of the defect's own atoms from its reference", "rows": ["Ag1 0.000 0.000 0.000 +1.17 –", "O2 -0.952 1.072 1.396 -1.10 +0.76", "O3 0.952 -1.074 1.396 -1.10 +0.76", "O4 1.288 -1.097 -1.287 -1.14 +0.58", "O5 -1.293 1.097 -1.288 -1.14 +0.57", "O6 1.478 1.756 -1.055 -1.26 -0.68", "O7 -1.480 -1.757 -1.054 -1.26 -0.68", "In8 2.181 -2.517 0.183 +1.93 +0.13", "In9 -2.182 2.516 0.183 +1.93 +0.13", "In10 2.512 0.390 -2.324 +1.93 -0.11", "In11 -2.514 -0.391 -2.324 +1.93 -0.12", "In12 0.037 2.540 -2.349 +1.94 -0.15", "In13 -0.040 -2.541 -2.350 +1.94 -0.14", "In14 0.023 2.545 2.739 +1.94 +0.10", "In15 -0.025 -2.546 2.739 +1.94 +0.10", "In16 2.565 -0.314 2.741 +1.93 +0.08", "In17 2.918 2.567 0.181 +1.93 -0.19", "In18 -2.921 -2.567 0.181 +1.93 -0.19"]}, "primitive_cell_Å": ["5.0785 5.0785 5.0785", "5.0785 -5.0785 -5.0785", "-5.0785 5.0785 -5.0785"], "supercell_matrix": [[-1, 1, 0], [-1, -1, -2], [-1, -2, -1]], "nearest_image_Å": 14.4}, "run_times": ["r²SCAN relaxation in VASP, with core levels and a triplet's single point (160 atoms): 916 s on 16 vCPUs (AMD EPYC).", "r²SCAN relaxation of the perfect cell in VASP, with core levels and Bader charges (160 atoms): 545 s on 16 vCPUs (AMD EPYC).", "r²SCAN single point in VASP, and its Bader charges in critic2, 2 runs (160 atoms): 668 to 965 s each on 16 vCPUs (AMD EPYC).", "r²SCAN single points without a core hole and with each, in VASP, from a semilocal warm-up, 3 runs (160 atoms): 1,473 to 2,514 s each on 16 vCPUs (AMD EPYC).", "HSE06 single point without a core hole, in VASP, from a semilocal warm-up, 2 runs (160 atoms): 1,614 to 1,671 s each on 16 vCPUs (AMD EPYC, Intel Xeon).", "HSE06 single point with a core hole, in VASP, from a semilocal warm-up, 6 runs (160 atoms): 1,408 to 2,764 s each on 16 vCPUs (AMD EPYC, Intel Xeon).", "PBEsol single points without a core hole and with each, in VASP, from a semilocal warm-up, 3 runs (160 atoms): 446 to 2,029 s each on 16 vCPUs (AMD EPYC).", "PBEsol single point without a core hole, in VASP, from a semilocal warm-up (160 atoms): 215 s on 16 vCPUs (AMD EPYC)."]}